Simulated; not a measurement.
{"series": "On InF₃(01-12), a compound of Al hands one Cl to one In atom, and leaves with one of the surface's halogen atoms", "what_changes": "the ligands that stay", "about": "These values are gathered from the members' own records, and the series may have further members that aren't given here. A pair of members is compared in the methods that have both. The methods disagree on it if two put it in opposite orders, each by more than any stated margin, and it's otherwise too close to tell if one is within that margin. Signs are counted likewise. A percentage is null where the mean size is within the margin. Agreement between methods doesn't show that they're right.", "quantities": [{"quantity": "the barrier from the lowest earlier minimum on the surface to the saddle, in eV", "methods_and_checks": ["A model of a step in thermal atomic layer etching. Materials and reagents are varied systematically, so this pair needn't be a known or workable etch. A star marks what is bound to the surface. Each gas is the one written molecule, though some would condense or form dimers, as those of Al and Ga do strongly. Plane-wave PAW DFT on slabs in the DFT code, with no zero-point terms. A learned potential proposed the structures, r²SCAN+rVV10 converged them, and any other method is a single point on those. This sort missed our check against the temperatures at which chlorosilanes begin to exchange Cl for F on fluoride powders, which tests only an order. Over 14 cases, the path's highest point over the free reagent in r²SCAN+rVV10 put 16 of 22 like pairs (73%) in the measured order, where the mark was 75% and chance gives 50%. No other reagent or sort of surface was tested. Si(CH₃)₄, which doesn't react, lay above SiCl₄ on 5 of the 5 fluorides that have both values, where the mark was 5 of 6. No single step's measured barrier was found. RPBE has no dispersion term, so can put a state that dispersion binds, as it does a large adsorbed molecule, far too high. The methods' agreement is therefore also counted without it. A search with twice the effort and another seed led DFT to a highest saddle or a product over 0.1 eV lower in 8 of 28 repeated cases (by up to 1.19 eV), and to another sort of outcome in 3. On bare oxides alone, it found a lower one in 4 of 7. "], "members": [{"member": "AlCl(CH₃)₂", "note": "F* + AlCl(CH₃)₂ → Cl* + AlF(CH₃)₂. Al goes to a bridging F of the same In atom. The Al–F bond is already made at the path's start, and its forming may have a barrier. In r²SCAN+rVV10 this path's own products lie 1.1 eV above the saddle. No path was converged up to one of its minima, so a higher saddle may lie there. Other bonds have also changed by the path's end. Another bond has changed by its saddle, so its barrier may be partly another reaction's. Its own record lists a doubt. It counts from the gas bound at another site. Its saddle is very loose, or another motion's. ", "r²SCAN+rVV10": 0.82, "HSE06-D3(BJ)": 0.99, "rev-vdW-DF2": 0.94, "RPBE": 1.44, "ωB97M-V": 0.85}, {"member": "AlCl₂(CH₃)", "note": "F* + AlCl₂(CH₃) → Cl* + AlFCl(CH₃). Al goes to a bridging F that isn't bonded to that In atom. A path with no barrier was found. "}, {"member": "AlCl₃", "note": "F* + AlCl₃ → Cl* + AlFCl₂. Al goes to a bridging F that isn't bonded to that In atom. The Al–F bond is already made at the path's start, and its forming may have a barrier. In r²SCAN+rVV10 this path's own products lie 1.4 eV above the saddle. In r²SCAN+rVV10 another proposed path, which wasn't followed, has a saddle 0.3 eV lower. Its own record lists a doubt.", "r²SCAN+rVV10": 0.61, "HSE06-D3(BJ)": 0.65, "rev-vdW-DF2": 0.59, "RPBE": 0.63, "ωB97M-V": 0.57}], "agreement": {"margin": 0.03, "all methods but RPBE": {"on_each_member's_sign": {"agree": 2, "disagree": 0}, "on_each_pair's_order": {"agree": 1, "disagree": 0}}, "all methods": {"on_each_member's_sign": {"agree": 2, "disagree": 0}, "on_each_pair's_order": {"agree": 1, "disagree": 0}}, "HSE06-D3(BJ) against r²SCAN+rVV10": {"on_each_member's_sign": {"agree": 2, "disagree": 0}, "on_each_pair's_order": {"agree": 1, "disagree": 0}, "mean_difference": 0.105, "mean_absolute_difference_as_percent_of_the_mean_size": 14.7, "mean_absolute_difference_in_changes_between_members_as_percent_of_their_mean_size": 61.9}, "rev-vdW-DF2 against r²SCAN+rVV10": {"on_each_member's_sign": {"agree": 2, "disagree": 0}, "on_each_pair's_order": {"agree": 1, "disagree": 0}, "mean_difference": 0.05, "mean_absolute_difference_as_percent_of_the_mean_size": 9.8, "mean_absolute_difference_in_changes_between_members_as_percent_of_their_mean_size": 66.7}, "ωB97M-V against r²SCAN+rVV10": {"on_each_member's_sign": {"agree": 2, "disagree": 0}, "on_each_pair's_order": {"agree": 1, "disagree": 0}, "mean_difference": -0.005, "mean_absolute_difference_as_percent_of_the_mean_size": 4.9, "mean_absolute_difference_in_changes_between_members_as_percent_of_their_mean_size": 33.3}, "RPBE against r²SCAN+rVV10": {"on_each_member's_sign": {"agree": 2, "disagree": 0}, "on_each_pair's_order": {"agree": 1, "disagree": 0}, "mean_difference": 0.32, "mean_absolute_difference_as_percent_of_the_mean_size": 44.8, "mean_absolute_difference_in_changes_between_members_as_percent_of_their_mean_size": 285.7}}}, {"quantity": "the saddle's energy from the gas, in eV", "methods_and_checks": ["A model of a step in thermal atomic layer etching. Materials and reagents are varied systematically, so this pair needn't be a known or workable etch. A star marks what is bound to the surface. Each gas is the one written molecule, though some would condense or form dimers, as those of Al and Ga do strongly. Plane-wave PAW DFT on slabs in the DFT code, with no zero-point terms. A learned potential proposed the structures, r²SCAN+rVV10 converged them, and any other method is a single point on those. This sort missed our check against the temperatures at which chlorosilanes begin to exchange Cl for F on fluoride powders, which tests only an order. Over 14 cases, the path's highest point over the free reagent in r²SCAN+rVV10 put 16 of 22 like pairs (73%) in the measured order, where the mark was 75% and chance gives 50%. No other reagent or sort of surface was tested. Si(CH₃)₄, which doesn't react, lay above SiCl₄ on 5 of the 5 fluorides that have both values, where the mark was 5 of 6. No single step's measured barrier was found. RPBE has no dispersion term, so can put a state that dispersion binds, as it does a large adsorbed molecule, far too high. The methods' agreement is therefore also counted without it. A search with twice the effort and another seed led DFT to a highest saddle or a product over 0.1 eV lower in 8 of 28 repeated cases (by up to 1.19 eV), and to another sort of outcome in 3. On bare oxides alone, it found a lower one in 4 of 7. "], "members": [{"member": "AlCl(CH₃)₂", "note": "F* + AlCl(CH₃)₂ → Cl* + AlF(CH₃)₂. Al goes to a bridging F of the same In atom. The Al–F bond is already made at the path's start, and its forming may have a barrier. In r²SCAN+rVV10 this path's own products lie 1.1 eV above the saddle. No path was converged up to one of its minima, so a higher saddle may lie there. Other bonds have also changed by the path's end. Another bond has changed by its saddle, so its barrier may be partly another reaction's. Its own record lists a doubt. Its saddle is very loose, or another motion's. ", "r²SCAN+rVV10": -1.33, "HSE06-D3(BJ)": -1.15, "rev-vdW-DF2": -0.98, "RPBE": 0.26, "ωB97M-V": -1.25}, {"member": "AlCl₂(CH₃)", "note": "F* + AlCl₂(CH₃) → Cl* + AlFCl(CH₃). Al goes to a bridging F that isn't bonded to that In atom. A path with no barrier was found. "}, {"member": "AlCl₃", "note": "F* + AlCl₃ → Cl* + AlFCl₂. Al goes to a bridging F that isn't bonded to that In atom. The Al–F bond is already made at the path's start, and its forming may have a barrier. In r²SCAN+rVV10 this path's own products lie 1.4 eV above the saddle. In r²SCAN+rVV10 another proposed path, which wasn't followed, has a saddle 0.3 eV lower. Its own record lists a doubt.", "r²SCAN+rVV10": -1.91, "HSE06-D3(BJ)": -1.77, "rev-vdW-DF2": -1.63, "RPBE": -0.48, "ωB97M-V": -1.85}], "agreement": {"margin": 0.03, "all methods but RPBE": {"on_each_member's_sign": {"agree": 2, "disagree": 0}, "on_each_pair's_order": {"agree": 1, "disagree": 0}}, "all methods": {"on_each_member's_sign": {"agree": 1, "disagree": 1}, "on_each_pair's_order": {"agree": 1, "disagree": 0}}, "HSE06-D3(BJ) against r²SCAN+rVV10": {"on_each_member's_sign": {"agree": 2, "disagree": 0}, "on_each_pair's_order": {"agree": 1, "disagree": 0}, "mean_difference": 0.16, "mean_absolute_difference_as_percent_of_the_mean_size": 9.9, "mean_absolute_difference_in_changes_between_members_as_percent_of_their_mean_size": 6.9}, "rev-vdW-DF2 against r²SCAN+rVV10": {"on_each_member's_sign": {"agree": 2, "disagree": 0}, "on_each_pair's_order": {"agree": 1, "disagree": 0}, "mean_difference": 0.315, "mean_absolute_difference_as_percent_of_the_mean_size": 19.4, "mean_absolute_difference_in_changes_between_members_as_percent_of_their_mean_size": 12.1}, "ωB97M-V against r²SCAN+rVV10": {"on_each_member's_sign": {"agree": 2, "disagree": 0}, "on_each_pair's_order": {"agree": 1, "disagree": 0}, "mean_difference": 0.07, "mean_absolute_difference_as_percent_of_the_mean_size": 4.3, "mean_absolute_difference_in_changes_between_members_as_percent_of_their_mean_size": 3.4}, "RPBE against r²SCAN+rVV10": {"on_each_member's_sign": {"agree": 1, "disagree": 1}, "on_each_pair's_order": {"agree": 1, "disagree": 0}, "mean_difference": 1.51, "mean_absolute_difference_as_percent_of_the_mean_size": 93.2, "mean_absolute_difference_in_changes_between_members_as_percent_of_their_mean_size": 27.6}}}, {"quantity": "the adsorption energy, in eV", "methods_and_checks": ["A model of a step in thermal atomic layer etching. Materials and reagents are varied systematically, so this pair needn't be a known or workable etch. A star marks what is bound to the surface. Each gas is the one written molecule, though some would condense or form dimers, as those of Al and Ga do strongly. Plane-wave PAW DFT on slabs in the DFT code, with no zero-point terms. A learned potential proposed the structures, r²SCAN+rVV10 converged them, and any other method is a single point on those. This sort missed our check against the temperatures at which chlorosilanes begin to exchange Cl for F on fluoride powders, which tests only an order. Over 14 cases, the path's highest point over the free reagent in r²SCAN+rVV10 put 16 of 22 like pairs (73%) in the measured order, where the mark was 75% and chance gives 50%. No other reagent or sort of surface was tested. Si(CH₃)₄, which doesn't react, lay above SiCl₄ on 5 of the 5 fluorides that have both values, where the mark was 5 of 6. No single step's measured barrier was found. RPBE has no dispersion term, so can put a state that dispersion binds, as it does a large adsorbed molecule, far too high. The methods' agreement is therefore also counted without it. A search with twice the effort and another seed led DFT to a highest saddle or a product over 0.1 eV lower in 8 of 28 repeated cases (by up to 1.19 eV), and to another sort of outcome in 3. On bare oxides alone, it found a lower one in 4 of 7. "], "members": [{"member": "AlCl(CH₃)₂", "note": "F* + AlCl(CH₃)₂ → Cl* + AlF(CH₃)₂. The gas is bound as an adduct, by its Al to the surface's F. Its own record lists a doubt.", "r²SCAN+rVV10": -2.15, "HSE06-D3(BJ)": -2.15, "rev-vdW-DF2": -1.92, "RPBE": -1.18, "ωB97M-V": -2.1}, {"member": "AlCl₂(CH₃)", "note": "F* + AlCl₂(CH₃) → Cl* + AlFCl(CH₃). The gas is bound as an adduct, by its Al to the surface's F. Its own record lists a doubt.", "r²SCAN+rVV10": -2.46, "HSE06-D3(BJ)": -2.33, "rev-vdW-DF2": -2.19, "RPBE": -1.06, "ωB97M-V": -2.34}, {"member": "AlCl₃", "note": "F* + AlCl₃ → Cl* + AlFCl₂. The gas is bound as an adduct, by its Al to the surface's F. Its own record lists a doubt.", "r²SCAN+rVV10": -2.53, "HSE06-D3(BJ)": -2.42, "rev-vdW-DF2": -2.22, "RPBE": -1.11, "ωB97M-V": -2.42}], "agreement": {"margin": 0.03, "all methods but RPBE": {"on_each_member's_sign": {"agree": 3, "disagree": 0}, "on_each_pair's_order": {"agree": 2, "disagree": 0, "too_close_to_tell": 1}}, "all methods": {"on_each_member's_sign": {"agree": 3, "disagree": 0}, "on_each_pair's_order": {"agree": 0, "disagree": 2, "too_close_to_tell": 1}}, "HSE06-D3(BJ) against r²SCAN+rVV10": {"on_each_member's_sign": {"agree": 3, "disagree": 0}, "on_each_pair's_order": {"agree": 3, "disagree": 0}, "mean_difference": 0.08, "mean_absolute_difference_as_percent_of_the_mean_size": 3.4, "mean_absolute_difference_in_changes_between_members_as_percent_of_their_mean_size": 34.2}, "rev-vdW-DF2 against r²SCAN+rVV10": {"on_each_member's_sign": {"agree": 3, "disagree": 0}, "on_each_pair's_order": {"agree": 2, "disagree": 0, "too_close_to_tell": 1}, "mean_difference": 0.27, "mean_absolute_difference_as_percent_of_the_mean_size": 11.3, "mean_absolute_difference_in_changes_between_members_as_percent_of_their_mean_size": 21.1}, "ωB97M-V against r²SCAN+rVV10": {"on_each_member's_sign": {"agree": 3, "disagree": 0}, "on_each_pair's_order": {"agree": 3, "disagree": 0}, "mean_difference": 0.0933, "mean_absolute_difference_as_percent_of_the_mean_size": 3.9, "mean_absolute_difference_in_changes_between_members_as_percent_of_their_mean_size": 18.4}, "RPBE against r²SCAN+rVV10": {"on_each_member's_sign": {"agree": 3, "disagree": 0}, "on_each_pair's_order": {"agree": 1, "disagree": 2}, "mean_difference": 1.26, "mean_absolute_difference_as_percent_of_the_mean_size": 53.1, "mean_absolute_difference_in_changes_between_members_as_percent_of_their_mean_size": 118.4}}}, {"quantity": "the reaction energy, in eV", "methods_and_checks": ["A model of a step in thermal atomic layer etching. Materials and reagents are varied systematically, so this pair needn't be a known or workable etch. A star marks what is bound to the surface. Each gas is the one written molecule, though some would condense or form dimers, as those of Al and Ga do strongly. Plane-wave PAW DFT on slabs in the DFT code, with no zero-point terms. A learned potential proposed the structures, r²SCAN+rVV10 converged them, and any other method is a single point on those. This sort missed our check against the temperatures at which chlorosilanes begin to exchange Cl for F on fluoride powders, which tests only an order. Over 14 cases, the path's highest point over the free reagent in r²SCAN+rVV10 put 16 of 22 like pairs (73%) in the measured order, where the mark was 75% and chance gives 50%. No other reagent or sort of surface was tested. Si(CH₃)₄, which doesn't react, lay above SiCl₄ on 5 of the 5 fluorides that have both values, where the mark was 5 of 6. No single step's measured barrier was found. RPBE has no dispersion term, so can put a state that dispersion binds, as it does a large adsorbed molecule, far too high. The methods' agreement is therefore also counted without it. A search with twice the effort and another seed led DFT to a highest saddle or a product over 0.1 eV lower in 8 of 28 repeated cases (by up to 1.19 eV), and to another sort of outcome in 3. On bare oxides alone, it found a lower one in 4 of 7. "], "members": [{"member": "AlCl(CH₃)₂", "note": "F* + AlCl(CH₃)₂ → Cl* + AlF(CH₃)₂. The surface after is in the lowest form that was found with the ligand on that atom, and not the path's own. Its own record lists a doubt.", "r²SCAN+rVV10": -0.53, "rev-vdW-DF2": -0.59, "RPBE": -0.42, "HSE06-D3(BJ)": -0.59, "ωB97M-V": -0.55}, {"member": "AlCl₂(CH₃)", "note": "F* + AlCl₂(CH₃) → Cl* + AlFCl(CH₃). Its own record lists a doubt.", "r²SCAN+rVV10": -0.56, "HSE06-D3(BJ)": -0.61, "rev-vdW-DF2": -0.61, "RPBE": -0.44, "ωB97M-V": -0.57}, {"member": "AlCl₃", "note": "F* + AlCl₃ → Cl* + AlFCl₂. Its own record lists a doubt.", "r²SCAN+rVV10": -0.55, "HSE06-D3(BJ)": -0.6, "rev-vdW-DF2": -0.59, "RPBE": -0.43, "ωB97M-V": -0.56}], "agreement": {"margin": 0.03, "all methods but RPBE": {"on_each_member's_sign": {"agree": 3, "disagree": 0}, "on_each_pair's_order": {"agree": 0, "disagree": 0, "too_close_to_tell": 3}}, "all methods": {"on_each_member's_sign": {"agree": 3, "disagree": 0}, "on_each_pair's_order": {"agree": 0, "disagree": 0, "too_close_to_tell": 3}}, "rev-vdW-DF2 against r²SCAN+rVV10": {"on_each_member's_sign": {"agree": 3, "disagree": 0}, "on_each_pair's_order": {"agree": 0, "disagree": 0, "too_close_to_tell": 3}, "mean_difference": -0.05, "mean_absolute_difference_as_percent_of_the_mean_size": 9.1, "mean_absolute_difference_in_changes_between_members_as_percent_of_their_mean_size": null}, "HSE06-D3(BJ) against r²SCAN+rVV10": {"on_each_member's_sign": {"agree": 3, "disagree": 0}, "on_each_pair's_order": {"agree": 0, "disagree": 0, "too_close_to_tell": 3}, "mean_difference": -0.0533, "mean_absolute_difference_as_percent_of_the_mean_size": 9.8, "mean_absolute_difference_in_changes_between_members_as_percent_of_their_mean_size": null}, "ωB97M-V against r²SCAN+rVV10": {"on_each_member's_sign": {"agree": 3, "disagree": 0}, "on_each_pair's_order": {"agree": 0, "disagree": 0, "too_close_to_tell": 3}, "mean_difference": -0.0133, "mean_absolute_difference_as_percent_of_the_mean_size": 2.4, "mean_absolute_difference_in_changes_between_members_as_percent_of_their_mean_size": null}, "RPBE against r²SCAN+rVV10": {"on_each_member's_sign": {"agree": 3, "disagree": 0}, "on_each_pair's_order": {"agree": 0, "disagree": 0, "too_close_to_tell": 3}, "mean_difference": 0.117, "mean_absolute_difference_as_percent_of_the_mean_size": 21.3, "mean_absolute_difference_in_changes_between_members_as_percent_of_their_mean_size": null}}}]}